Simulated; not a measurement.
{"formula": "K2H7P3O9", "space_group": "P-1", "property": "elastic stiffness", "method": {"name": "r²SCAN, from the stresses under strains of about 1% with the atoms relaxed, at 0 K", "program": "dft", "known_error": "In our tests of r²SCAN on semiconductors and insulators without moments, the bulk modulus was typically 6% from the measured one (167 crystals), and the shear modulus 4%, mostly too high (57)."}, "notes": ["The constants are the independent ones, in Voigt's notation, with x along a and y in the plane of a and b.", "The first three moduli are a polycrystal's, as Hill's means of Reuss's and Voigt's bounds, and they give the sound speeds and the Debye temperature. The hydrostatic bulk modulus is a single crystal's, in the limit of zero pressure. The minimum conductivity is Cahill's estimate of what vibrations alone would carry in the same solid fully disordered, at high temperature, and isn't the crystal's.", "An elastically stable crystal can still have unstable vibrations.", "The remaining notes are on the crystal's structure and ground state.", "The gap in r²SCAN is typically 20 to 30% too narrow, by our tests."], "values": {"bulk_modulus_GPa": 19.1, "shear_modulus_GPa": 8.6, "young_modulus_GPa": 22.4, "poisson_ratio": 0.3, "elastically_stable": true, "elastic_constants_GPa": {"C11": 43.1, "C12": 13.7, "C13": 14.4, "C22": 25.7, "C23": 15.3, "C33": 34.2, "C44": 9.8, "C55": 11.4, "C66": 6.6, "C14": -0.6, "C15": -2.2, "C16": 1.8, "C24": -1.2, "C25": -4.6, "C26": 2.8, "C34": -0.5, "C35": -4.9, "C36": 1.0, "C45": 2.5, "C46": -0.8, "C56": 2.5}, "density_g_per_cm3": 2.04, "hydrostatic_bulk_modulus_GPa": 17.1, "bulk_modulus_bounds_GPa": [17.1, 21.1], "shear_modulus_bounds_GPa": [7.6, 9.5], "universal_anisotropy_index": 1.5, "bulk_over_shear_modulus": 2.23, "young_moduli_along_x_y_z_GPa": [34.2, 15.7, 23.5], "linear_compressibilities_along_x_y_z_per_TPa": [10.4, 32.7, 15.3], "longitudinal_sound_speed_km_per_s": 3.87, "transverse_sound_speed_km_per_s": 2.05, "mean_sound_speed_km_per_s": 2.29, "debye_temperature_K": 294, "minimum_lattice_thermal_conductivity_W_per_m_K": 0.82}, "measured": ["Measured: density 2 g/cm³ (triclinic, single crystal)."], "structure": {"cell": {"a": 7.601, "b": 8.504, "c": 8.984, "alpha": 78.63, "beta": 67.39, "gamma": 87.57}, "sites": [["K", "2i", 0.0871, 0.0784, 0.152], ["K", "2i", 0.1842, 0.5972, 0.0971], ["H", "2i", 0.1549, 0.5885, 0.5035], ["H", "2i", 0.202, 0.2554, 0.6355], ["H", "2i", 0.2497, 0.9146, 0.4222], ["H", "2i", 0.3531, 0.2949, 0.2503], ["H", "2i", 0.4243, 0.5186, 0.6628], ["H", "2i", 0.4293, 0.9147, 0.6239], ["H", "2i", 0.4485, 0.8228, 0.2101], ["P", "2i", 0.0337, 0.7189, 0.5158], ["P", "2i", 0.3558, 0.3658, 0.7555], ["P", "2i", 0.4398, 0.8955, 0.7785], ["O", "2i", 0.0035, 0.2406, 0.6408], ["O", "2i", 0.1338, 0.3213, 0.3228], ["O", "2i", 0.1521, 0.8601, 0.5299], ["O", "2i", 0.178, 0.3747, 0.9013], ["O", "2i", 0.2465, 0.9078, 0.9072], ["O", "2i", 0.3362, 0.264, 0.6354], ["O", "2i", 0.401, 0.9895, 0.2388], ["O", "2i", 0.4711, 0.7038, 0.2026], ["O", "2i", 0.4933, 0.2825, 0.1878]], "relaxed_in": "r²SCAN", "starting_structure": "a measured one from the Crystallography Open Database"}, "ground_state": {"method": "r²SCAN", "program": "dft", "energy_above_hull_meV_per_atom": 18, "magnetic_order": "none"}, "run_times": {"this_property": ["r²SCAN relaxation in a fixed cell for the elastic constants, 13 runs (42 atoms, 48 k-points): from 30 s (4 steps) to 91 s (9 steps) on 16 vCPUs, summing to 12 min."]}}